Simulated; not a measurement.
{"formula": "MgTiRhIr", "space_group": "F-43m", "property": "relaxed structure and formation energy", "method": {"name": "r²SCAN", "program": "dft", "known_error": "On alloys and other crystals with few anions or none in our tests, it missed measured formation enthalpies by 0.05 eV per atom and volumes by 1.5% on average. Its competing phases and elements may have used any of our builds. Put on one zero, their energies agreed within 0.13 meV per atom in nine of ten, but about one magnetic run in fifty ended in another state."}, "notes": ["A learned potential took the relaxation's first steps, and DFT finished it. No distortion of lower symmetry was looked for, except any that an order of spins or orbitals brings, so the crystal may be unstable against one.", "The values with spin–orbit coupling rest on a further run, with no atom moved. All the others leave it out.", "The hull is built from a list of measured and predicted phases of these elements, in the same method. Most of those were relaxed by a learned potential and then loosely by DFT, which in a few left the potential's cell as it was.", "In our tests the cohesive energies of 22 transition metals missed by 0.4 eV per atom on average, and a compound carries its elements' errors in proportion.", "The states at the Fermi level are averaged over about 0.1 eV.", "The formation energy is relative to hcp Mg, ω-Ti (lower in r²SCAN than its usual form), fcc Rh and fcc Ir.", "Our list of phases has no other structure of this formula, so none was compared."], "structure": {"cell": {"a": 6.149}, "sites": [["Mg", "4a", 0, 0, 0], ["Ti", "4b", 0.5, 0.5, 0.5], ["Rh", "4c", 0.25, 0.25, 0.25], ["Ir", "4d", 0.75, 0.75, 0.75]], "relaxed_in": "r²SCAN", "before_relaxation": {"source": "a calculated one from the Alexandria database", "space_group": "F-43m", "cell": {"a": 6.195}, "sites": [["Mg", "4a", 0, 0, 0], ["Ti", "4b", 0.5, 0.5, 0.5], ["Rh", "4c", 0.25, 0.25, 0.25], ["Ir", "4d", 0.75, 0.75, 0.75]]}}, "values": {"formation_energy_eV_per_atom": -0.85, "energy_above_hull_meV_per_atom": 0, "cohesive_energy_eV_per_atom": 5.59, "band_gap_eV": 0.0, "states_at_fermi_level_per_eV_per_atom": 0.07, "unenhanced_sommerfeld_coefficient_mJ_per_K2_per_mol_of_atoms": 0.17, "density_g_per_cm3": 10.5, "volume_Å3_per_atom": 14.53, "magnetic_order": "none", "formation_energy_with_spin_orbit_eV_per_atom": -0.84, "band_gap_with_spin_orbit_eV": 0.0, "states_at_fermi_level_with_spin_orbit_per_eV_per_atom": 0.06, "dimensions_of_bonding": 3, "is_polar": false, "nearest_neighbours_Å": {"Mg–Ir": 2.66, "Ti–Rh": 2.66}, "neighbours": {"Mg": "4 Ir at 2.66 Å, 4 Rh at 2.66 Å and 6 Ti at 3.07 Å", "Ti": "4 Rh at 2.66 Å, 4 Ir at 2.66 Å and 6 Mg at 3.07 Å", "Rh": "4 Ti at 2.66 Å, 4 Mg at 2.66 Å and 6 Ir at 3.07 Å", "Ir": "4 Mg at 2.66 Å, 4 Ti at 2.66 Å and 6 Rh at 3.07 Å"}, "lowest_mixture_of_other_formulas": [{"formula": "MgTiIr2", "space_group": "Fm-3m", "share_of_atoms": 0.5, "formation_energy_eV_per_atom": -0.861, "structure_is_from": "the Materials Project"}, {"formula": "MgTiRh2", "space_group": "P4/mmm", "share_of_atoms": 0.5, "formation_energy_eV_per_atom": -0.838, "structure_is_from": "OQMD"}], "energy_above_that_mixture_meV_per_atom": 0}, "notes_on_the_results": {"notes": ["No lower state came from starting with parallel spins.", "It has no gap, as the valence and conduction bands overlap, by at least 0.33 eV.", "With spin–orbit coupling it has no gap, as the valence and conduction bands overlap by at least 0.06 eV. Without it there is none, as they overlap by at least 0.33 eV. The two overlaps come from different k-points, so a change in them needn't all be the coupling's."]}, "run_times": {"relaxation_and_ground_state": ["The learned potential PET-MAD, first guess at the structure, which DFT may not use (4 atoms): 15 s on 4 vCPUs (AMD EPYC).", "r²SCAN single point, 4 runs (4 atoms): from 5 s (8×8×8 k-mesh, light settings) to 8 s (8×8×8 k-mesh, spin-polarised, light settings) on 4 vCPUs (AMD EPYC), summing to 26 s.", "r²SCAN relaxation, 2 runs (4 atoms, 4 steps): 8 s (9×9×9 k-mesh) and 14 s (15×15×15 k-mesh) on 4 vCPUs (AMD EPYC).", "r²SCAN single point with band energies, 4 runs (4 atoms, 9×9×9 k-mesh): from 5 s (bands at 6 k-points) to 13 s (bands at 414 k-points) on 4 vCPUs (AMD EPYC), summing to 36 s.", "r²SCAN single point with density of states (4 atoms, 13×13×13 k-mesh): 11 s on 4 vCPUs (AMD EPYC).", "r²SCAN+SOC single point with density of states (4 atoms, 13×13×13 k-mesh): 10 s on 16 vCPUs (AMD EPYC).", "r²SCAN+SOC single point with band energies (4 atoms, 13×13×13 k-mesh, bands at 6 k-points): 19 s on 4 vCPUs (AMD EPYC).", "Together these used 11 vCPU-minutes."]}}